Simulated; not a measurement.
{"material": "InAs/CdSe on InAs(110)", "family": "junctions between semiconductors of different families", "design": {"substrate": "InAs", "face": "110", "first": "InAs", "second": "CdSe"}, "junction": "InAs/CdSe on InAs(110)", "substrate": "InAs", "face": "110", "method": "VASP. Each layer is strained to the substrate's lattice and relaxed in r²SCAN+rVV10. Its band edges are HSE06's, plus the shift that spin–orbit coupling gives the valence edge in r²SCAN. A superlattice of the two, relaxed in r²SCAN, lines them up. An alloy's conduction edge is the centre of its lowest unfolded valley.", "check_against_measurements": {"summary": "Against 14 measured junctions between families, the barrier for holes missed by 0.38 eV on average and by up to 0.75. Ten have germanium or its tin alloy as one side, six of them from one laboratory, and all ten steps came out too large in size. Only two join a III–V to a II–VI, and both came out about 0.2 eV too small. The other two, with silicon and copper chloride, came out 0.6 eV too small, and silicon-rich layers were left out of these rules after that was seen. Ten were measured on (001), where the offset depends on the interface's make-up, and all were calculated on (110). Barriers for electrons missed by 0.34 on average, their changes were no better than predicting none, and the gaps weren't scored.", "properties": {"barrier for holes": {"bar": "missed, with values 0.38 eV off on average against a bar of 0.34, though its error in a change is 0.17 where predicting no change has 0.49", "least_change_taken_as_resolved": "0.65 eV"}}, "failed": {"barrier for electrons": "an error in a change of 0.34 eV, against a bar of 0.17 and 0.33 for predicting no change"}}, "limits": "The atoms are at rest and the interfaces abrupt. Each layer is taken as coherent and uniform, whether or not it could be grown so. This method's gaps are mostly too small, by up to about 0.3 eV in cubic III–V compounds, 0.5 in cubic II–VI ones and 0.9 in ZnO, so it can close a narrow gap that is really open. Real interfaces between families mix and dope each other, which is left out.", "definition": "A barrier is the step in energy that a carrier meets in passing from the first layer into the second, as the mean of the superlattice's two interfaces. For electrons it is the second layer's conduction edge less the first's, and for holes the first layer's valence edge less the second's.", "barriers_eV": {"HSE06": {"electrons": 0.282, "holes": 0.806}, "HSE06 with spin–orbit coupling": {"electrons": 0.282, "holes": 0.8}}, "alignment_as_calculated": "of type I, with both carriers in the first layer, though its smaller barrier is near enough to zero for the method's error to change the type", "first_layer": {"material": "InAs", "cell": "four atoms", "unstrained_a_by_Vegards_law_A": 6.086, "mean_strain_in_plane_percent": 0.0, "strain_along_growth_axis_percent": -0.0, "mean_tensile_stress_in_plane_GPa": -0.0, "mean_bond_lengths_A": {"In–As": 2.635}, "band_gap_eV": {"HSE06": 0.407, "HSE06 with spin–orbit coupling": 0.3}, "HSE06_valleys_above_conduction_edge_eV": {"Γ": [-0.0], "L": [1.19, 1.19, 1.19, 1.19], "X": [1.74, 1.74, 1.74], "Δ": [1.8, 1.8, 1.8]}, "r2SCAN_splitting_of_top_two_valence_bands_eV": 0.0, "structure_before_relaxing": {"cell_A": [[4.303, 0.0, 0.0], [0.0, 6.086, 0.0], [0.0, 0.0, 4.303]], "symbols": ["In", "As", "In", "As"], "positions_A": [[0.0, 0.0, 1.076], [0.0, 1.522, 3.228], [2.152, 3.043, 3.228], [2.152, 4.564, 1.076]]}, "structure_after_relaxing": {"cell_A": [[4.303, 0.0, 0.0], [0.0, 6.086, 0.0], [0.0, 0.0, 4.303]], "symbols": ["In", "As", "In", "As"], "positions_A": [[0.0, 0.0, 1.076], [0.0, 1.522, 3.228], [2.152, 3.043, 3.228], [2.152, 4.564, 1.076]]}}, "second_layer": {"material": "CdSe", "cell": "four atoms", "unstrained_a_by_Vegards_law_A": 6.115, "mean_strain_in_plane_percent": -0.47, "strain_along_growth_axis_percent": 0.54, "mean_tensile_stress_in_plane_GPa": -0.4, "mean_bond_lengths_A": {"Cd–Se": 2.644}, "band_gap_eV": {"HSE06": 1.495, "HSE06 with spin–orbit coupling": 1.382}, "HSE06_valleys_above_conduction_edge_eV": {"Γ": [-0.0], "L": [1.88, 1.88, 1.82, 1.82], "X": [2.46, 2.46, 2.44], "Δ": [2.57, 2.57, 2.55]}, "r2SCAN_splitting_of_top_two_valence_bands_eV": 0.028, "structure_before_relaxing": {"cell_A": [[4.303, 0.0, 0.0], [0.0, 6.086, 0.0], [0.0, 0.0, 4.336]], "symbols": ["Cd", "Se", "Cd", "Se"], "positions_A": [[0.0, 0.0, 1.084], [0.0, 1.522, 3.252], [2.152, 3.043, 3.252], [2.152, 4.564, 1.084]]}, "structure_after_relaxing": {"cell_A": [[4.303, 0.0, 0.0], [0.0, 6.086, 0.0], [0.0, 0.0, 4.347]], "symbols": ["Cd", "Se", "Cd", "Se"], "positions_A": [[0.0, 0.007, 1.087], [-0.0, 1.515, 3.26], [2.152, 3.05, 3.26], [2.152, 4.558, 1.087]]}}, "superlattice_before_relaxing": {"cell_A": [[4.303, 0.0, 0.0], [0.0, 6.086, 0.0], [0.0, 0.0, 34.603]], "symbols": ["In", "As", "In", "As", "In", "As", "In", "As", "In", "As", "In", "As", "In", "As", "In", "As", "Cd", "Se", "Cd", "Se", "Cd", "Se", "Cd", "Se", "Cd", "Se", "Cd", "Se", "Cd", "Se", "Cd", "Se"], "positions_A": [[4.303, 0.0, 1.076], [4.303, 1.522, 3.228], [2.152, 3.043, 3.228], [2.152, 4.564, 1.076], [4.303, 0.0, 5.379], [4.303, 1.522, 7.531], [2.152, 3.043, 7.531], [2.152, 4.564, 5.379], [4.303, 0.0, 9.683], [4.303, 1.522, 11.834], [2.152, 3.043, 11.834], [2.152, 4.564, 9.683], [4.303, 0.0, 13.986], [4.303, 1.522, 16.138], [2.152, 3.043, 16.138], [2.152, 4.564, 13.986], [4.303, 0.007, 18.301], [4.303, 1.515, 20.474], [2.152, 3.05, 20.474], [2.152, 4.558, 18.301], [4.303, 0.007, 22.648], [4.303, 1.515, 24.822], [2.152, 3.05, 24.822], [2.152, 4.558, 22.648], [4.303, 0.007, 26.995], [4.303, 1.515, 29.169], [2.152, 3.05, 29.169], [2.152, 4.558, 26.995], [4.303, 0.007, 31.343], [4.303, 1.515, 33.516], [2.152, 3.05, 33.516], [2.152, 4.558, 31.343]]}, "superlattice_after_relaxing": {"cell_A": [[4.303, 0.0, 0.0], [0.0, 6.086, 0.0], [0.0, 0.0, 34.603]], "symbols": ["In", "As", "In", "As", "In", "As", "In", "As", "In", "As", "In", "As", "In", "As", "In", "As", "Cd", "Se", "Cd", "Se", "Cd", "Se", "Cd", "Se", "Cd", "Se", "Cd", "Se", "Cd", "Se", "Cd", "Se"], "positions_A": [[4.303, 0.005, 1.157], [4.303, 1.622, 3.226], [2.152, 3.145, 3.226], [2.152, 4.612, 1.054], [4.303, 0.089, 5.374], [4.303, 1.609, 7.527], [2.152, 3.13, 7.536], [2.152, 4.653, 5.387], [4.303, 0.087, 9.678], [4.303, 1.61, 11.827], [2.152, 3.132, 11.84], [2.152, 4.652, 9.687], [4.303, 0.102, 13.988], [4.303, 1.569, 16.16], [2.152, 3.048, 16.057], [2.152, 4.665, 13.988], [4.303, -0.002, 18.239], [4.303, 1.417, 20.484], [2.152, 2.95, 20.473], [2.152, 4.492, 18.3], [4.303, -0.079, 22.66], [4.303, 1.434, 24.828], [2.152, 2.97, 24.816], [2.152, 4.471, 22.638], [4.303, -0.073, 27.001], [4.303, 1.428, 29.179], [2.152, 2.964, 29.157], [2.152, 4.477, 26.989], [4.303, -0.093, 31.344], [4.303, 1.449, 33.517], [2.152, 3.041, 33.578], [2.152, 4.46, 31.333]]}, "run_times": ["r²SCAN+rVV10 relaxation of a strained layer in VASP, 2 runs (4 atoms): 54 to 111 s each on 16 vCPUs (AMD EPYC).", "r²SCAN and HSE06 levels of a strained layer in VASP, 2 runs (4 atoms): 94 to 112 s each on 16 vCPUs (AMD EPYC, Intel Xeon).", "r²SCAN levels of a strained layer, without and with spin–orbit coupling, in VASP, 2 runs (4 atoms): 41 to 46 s each on 16 vCPUs (AMD EPYC).", "r²SCAN relaxation of the superlattice in VASP (32 atoms): 1,360 s on 16 vCPUs (Intel Xeon)."]}